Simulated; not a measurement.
{"formula": "Ti2Ru3Sn", "space_group": "P4/mmm", "property": "orbital make-up of the electronic states", "method": {"name": "r²SCAN, with Löwdin's projections of the states", "program": "our DFT code", "known_error": "In our tests on 61 crystals, our DFT code and VASP agreed within 0.05 eV on a centre and 1 point on a share nine times in ten, but another choice of orbitals often changes a share by 10 to 60% of itself, and typically moves a centre by 0.1 eV, or by 0.3 for an early metal's d and 0.7 for a metal's p."}, "notes": ["Our DFT code projects the states on free atoms' orbitals, made orthogonal by Löwdin's method, and our own script averages over energy, so counts and shares are approximate.", "A shell's centre is the mean energy of the middle 80% of its filled states, over all its element's atoms, and its marks are the means around their 10% and 90% points. Its count includes its share of the bonds, so a formally empty shell has one too.", "Energies are from the Fermi level, and states are counted down to −12 eV, or −17 for Ti 3d, Sn 5s and Sn 5p. A shell may have gaps between its marks, so its centre is a mean and needn't be a level. Weight in a distant band can pull a mark far out, and the centre too.", "Densities of states are of both spins, and are converged to about 5%, except beside narrow peaks and in dips. Those at the Fermi level are averaged over about 0.1 eV, so beside a steep edge they take in its tail.", "The rest of the states lies in shells that aren't named, such as most elements' outer s, or in no orbital, as between the atoms. Most metals' empty p shells aren't projected on, so their neighbours' counts and shares take in part of that weight.", "These states are calculated without spin–orbit coupling, which would split Sn 5p."], "structure": {"cell": {"a": 3.117, "c": 9.293}, "sites": [["Ti", "2g", 0, 0, 0.1639], ["Ru", "1c", 0.5, 0.5, 0], ["Ru", "2h", 0.5, 0.5, 0.3227], ["Sn", "1b", 0, 0, 0.5]], "relaxed_in": "r²SCAN", "starting_structure": "a calculated one from the Alexandria database"}, "values": {"filled_shells": {"Ti 3d": {"electrons_per_atom": 2.7, "centre_eV": -3.0, "lower_mark_eV": -4.7, "upper_mark_eV": -1.3}, "Ru 4d": {"electrons_per_atom": 7.5, "centre_eV": -3.16, "lower_mark_eV": -5.0, "upper_mark_eV": -1.6}, "Sn 5s": {"electrons_per_atom": 1.2, "centre_eV": -9.45, "lower_mark_eV": -11.6, "upper_mark_eV": -4.9}, "Sn 5p": {"electrons_per_atom": 2.6, "centre_eV": -5.0, "lower_mark_eV": -8.5, "upper_mark_eV": -1.9}}, "states_at_the_fermi_level_per_eV_per_atom": 0.21, "mean_states_per_eV_per_atom_in_ranges_from_the_fermi_level": {"−1.5 to 0 eV": 0.33, "−0.3 to 0 eV": 0.097, "0 to 0.3 eV": 0.38, "0 to 1.5 eV": 1.32}, "shares_at_the_fermi_level_percent": {"Ti 3d": 57, "Ru 4d": 34, "Sn 5p": 1, "Sn 5s": 1, "the rest": 7}, "states_at_the_fermi_level_per_eV_per_atom_of_its_element": {"Ti 3d": 0.37, "Ru 4d": 0.15, "Sn 5s": 0.008, "Sn 5p": 0.017}}, "ground_state": {"method": "r²SCAN", "program": "our DFT code", "energy_above_hull_meV_per_atom": 91, "magnetic_order": "none"}, "notes_on_the_results": {"notes": ["Within 1.5 eV of the Fermi level the density of states, per eV and atom and averaged over about 0.1 eV, is highest (1.95) at +0.65 eV. Within 1.5 eV of the Fermi level it is lowest (0.052) at −0.35 eV."]}, "run_times": {"this_property": ["Our DFT code, r²SCAN single point with density of states (6 atoms, 484 k-points, 3,087-point k-mesh for the density of states): 46 s on 4 vCPUs (Intel Xeon)."]}}